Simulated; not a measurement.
{"formula": "ScAg4In", "space_group": "F-43m", "property": "plasma frequency and Fermi velocity", "method": {"name": "r²SCAN", "program": "The DFT code and BoltzTraP2 26.3.1", "known_error": "In our tests on 28 metals, its plasma frequencies missed the measured ones by 13% in the median and were mostly too high, most of all in the magnets Fe and FeSn, at 1.7 and 2.6 times the measured."}, "notes": ["BoltzTraP2 interpolated the bands from 165 irreducible k-points. The sums over the Fermi surface are at 300 K, without spin–orbit coupling. The plasma frequency is Drude's, unscreened. All electrons are taken to have one mean free path λ, which isn't calculated. Correlations that make electrons heavier are left out."], "structure": {"cell": {"a": 7.719}, "sites": [["Sc", "4a", 0, 0, 0], ["Ag", "16e", 0.6253, 0.6253, 0.6253], ["In", "4c", 0.25, 0.25, 0.25]], "relaxed_in": "r²SCAN", "starting_structure": "a calculated one from the Alexandria database"}, "values": {"plasma_frequency_eV": 1.5, "rms_fermi_velocity_1e5_m_per_s": 3.65, "resistivity_times_mean_free_path_1e-16_ohm_m2": 99.8}, "ground_state": {"method": "r²SCAN", "program": "dft", "energy_above_hull_meV_per_atom": 88, "magnetic_order": "none"}, "notes_on_the_results": {"notes": ["On their own k-mesh, these sums have 0.12 states per eV and atom at the Fermi level."]}, "run_times": {"this_property": ["r²SCAN single point with band energies, 5 runs (6 atoms, 7×7×7 k-mesh): from 13 s (bands at 72 k-points) to 45 s (bands at 320 k-points) on 4 vCPUs, summing to 2.0 min.", "BoltzTraP2, band interpolation and Boltzmann transport, 3 runs (6 atoms, 3 bands): from 5 s (35 irreducible k-points) to 5 s (165 irreducible k-points) on 4 vCPUs (AMD EPYC), summing to 15 s.", "Together these used 8.9 vCPU-minutes."]}}